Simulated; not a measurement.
{"formula": "LaCoF5", "space_group": "C2/c", "property": "dielectric response", "method": {"name": "r²SCAN+U (U = 2.3 eV on Co) finite displacements for the vibrations and the Born charges, by forces and Berry phases, and HSE06 perturbation theory for the electronic permittivity, at 0 K, in its magnetic order", "program": "dft", "known_error": "In our tests of this method on magnetic insulators in which HSE06 gave a value, most of them with a U, the electronic permittivity was typically 5% from the measured one (12 crystals, whose mean errors reached 10%), and the static one typically 7% (15, many measured at room temperature, whose mean errors reached 21%)."}, "notes": ["Perturbation theory here doesn't take r²SCAN with spin, so the electronic permittivity is HSE06's, on the same structure.", "The indices and the reflectance, at normal incidence, hold well below the gap and above the vibrations, and the polarisability is by Clausius and Mossotti's relation. A single permittivity is a mean over directions, and the single index and the reflectance follow from the mean electronic permittivity. The principal indices are listed lowest first, and the birefringence is their spread.", "Tensors have x along a and y in the plane of a and b, and a Born tensor is that of the atom at its site's listed position, with a row for each direction of the field. An element's sites are numbered in the structure's order.", "The listed frequencies are harmonic, at Γ and transverse, with each degenerate set given once. Stability away from Γ wasn't calculated.", "The remaining notes are on the crystal's structure and ground state.", "In our tests on five chlorides and bromides, the gap in r²SCAN with a U was up to 1.5 eV too narrow. We have tested no fluoride, whose gap may be several eV too narrow.", "r²SCAN+U can choose the wrong magnetic order, or give one to a crystal that really has none."], "caution": "Some of these results are doubtful; see the notes after them.", "structure": {"cell": {"a": 9.355, "b": 6.788, "c": 7.965, "beta": 114.84}, "sites": [["La", "4e", 0, 0.444, 0.25], ["Co", "4a", 0, 0, 0], ["F", "4e", 0, 0.0894, 0.25], ["F", "8f", 0.01, 0.3043, 0.9695], ["F", "8f", 0.2322, 0.0222, 0.6201]], "relaxed_in": "r²SCAN+U (U = 2.3 eV on Co)", "starting_structure": "a calculated one from the Alexandria database"}, "values": {"static_permittivity": 7.6, "electronic_permittivity": 2.19, "ionic_permittivity": 5.41, "refractive_index": 1.48, "principal_refractive_indices": [1.468, 1.476, 1.493], "birefringence": 0.024, "reflectance_below_the_gap": 0.037, "electronic_polarisability_Å3_per_formula_unit": 7.77, "static_permittivity_tensor": [[6.67, 0, -1.37], [0, 7.14, 0], [-1.37, 0, 8.99]], "electronic_permittivity_tensor": [[2.22, 0, 0.02], [0, 2.16, 0], [0.02, 0, 2.19]], "born_charges_e": [{"site": "La", "mean": 3.87, "tensor": [[4.03, 0, 0.02], [0, 3.61, 0], [0.04, 0, 3.97]]}, {"site": "Co", "mean": 2.3, "tensor": [[2.43, -0.16, 0.17], [-0.19, 2.32, 0.23], [0.16, 0.14, 2.16]]}, {"site": "F1", "mean": -1.19, "tensor": [[-0.79, 0, 0.34], [0, -1.42, 0], [0.34, 0, -1.37]]}, {"site": "F2", "mean": -1.26, "tensor": [[-0.79, -0.11, 0.38], [-0.08, -1.58, 0.19], [0.38, 0.22, -1.42]]}, {"site": "F3", "mean": -1.23, "tensor": [[-2.05, -0.15, -0.65], [-0.13, -0.67, -0.04], [-0.65, -0.06, -0.97]]}], "infrared_active_frequencies_cm-1": [81, 93, 106, 134, 141, 163, 167, 177, 194, 217, 237, 256, 261, 265, 293, 312, 324, 377, 393, 443, 510], "permittivity_that_each_adds": [1.31, 0.4, 0.1, 0.48, 0.15, 0.09, 0.03, 0.61, 0.0, 0.02, 0.0, 0.02, 0.67, 0.0, 0.03, 0.65, 0.25, 0.03, 0.03, 0.52, 0.01], "other_optical_frequencies_cm-1": [29, 49, 54, 107, 123, 132, 172, 172, 199, 217, 246, 261, 302, 309, 351, 361, 504, 511], "highest_polar_longitudinal_frequency_cm-1": 591}, "ground_state": {"method": "r²SCAN+U", "program": "dft", "energy_above_hull_meV_per_atom": 106, "magnetic_order": "antiferromagnetic"}, "notes_on_the_results": {"notes": ["Of the 5.41 that the ions add to the mean permittivity, 1.31 comes from the vibration at 81 cm⁻¹ (kinetic energy 62% F and 28% La), 0.67 from that at 261 cm⁻¹ (74% F and 17% Co) and 0.65 from that at 312 cm⁻¹ (65% F and 33% Co). The polar vibrations' mean frequency, weighted by what each adds and taken over inverse squares, is 126 cm⁻¹.", "The lowest optical vibration's kinetic energy is 100% F, and the highest one's 100% F.", "The lowest vibration at Γ, at 29 cm⁻¹, is too near zero to tell whether the crystal would distort.", "The structure's symmetry forbids piezoelectricity.", "For comparison, the crystal was relaxed again and calculated wholly in PBEsol, with a U of 3.32 eV on Co. Its volume there is 1.5% smaller. Its gap on the k-mesh is then 3.35 eV. That gives a mean electronic permittivity of 2.45 and a static one of 8.03, with the lowest vibration at 39 cm⁻¹. That relaxation, and any run in PBEsol with phonons or Berry phases, count in this record's times, but not in its values."]}, "run_times": {"this_property": ["r²SCAN+U finite-difference Γ-point phonons with their ground state (14 atoms, 45 k-points, spin-polarised): 12 min on 16 vCPUs (Intel Xeon).", "r²SCAN+U single point with Berry-phase polarisation, 22 runs (14 atoms, 48 k-points, spin-polarised): 16 to 43 s each on 16 vCPUs, summing to 10 min.", "HSE06 single point (14 atoms, 15 k-points, spin-polarised): 3.7 min on 16 vCPUs (Intel Xeon).", "HSE06 DFPT permittivity and Born charges with their ground state (14 atoms, 15 k-points, further k-points of its own for the field's response, spin-polarised): 6.1 min on 16 vCPUs (Intel Xeon).", "PBEsol+U single point, 4 runs (14 atoms, spin-polarised): from 14 s (30 k-points, light settings) to 31 s (45 k-points) on 4 vCPUs (Intel Xeon), summing to 84 s.", "PBEsol+U single point (14 atoms, 192 k-points, spin-polarised): 13 s on 16 vCPUs (AMD EPYC).", "PBEsol+U search for the lowest filling of the orbitals, 2 runs (14 atoms, 15 k-points, spin-polarised, light settings): 12 s to 1.8 min each on 4 vCPUs (Intel Xeon).", "PBEsol+U relaxation (14 atoms, 45 k-points, spin-polarised, 5 steps): 14 s on 16 vCPUs (Intel Xeon).", "PBEsol+U single point with band energies, 2 runs (14 atoms, 192 k-points, spin-polarised): 18 s (bands at 110 k-points) and 34 s (bands at 179 k-points) on 16 vCPUs.", "PBEsol+U DFPT Γ-point phonons, permittivity and Born charges with their ground state (14 atoms, 48 k-points, spin-polarised): 67 min on 16 vCPUs (Intel Xeon).", "Together these used 27 vCPU-hours."]}}